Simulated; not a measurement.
{"material": "amorphous Nb₀.₈Ti₀.₂O₂.₄ on Si", "family": "amorphous insulators on silicon, germanium and other cubic channels", "design": {"channel": "Si", "host": "Nb", "guest": "Ti", "share": 0.2, "nitrogen": 0}, "what": "one periodic stack of amorphous Nb₀.₈Ti₀.₂O₂.₄ and Si(001), with two interfaces", "formula": "Nb28Ti7O100Si88", "method": "A stack is periodic, with two abrupt interfaces on Si(001), and has no native oxide, interlayer, hydrogen or fixed charge. The insulator has just enough extra anions to take the electrons of the faces' cut bonds. The insulator was melted and quenched between the faces by the learned potential PET-MAD, with every mass set to 25 u, under restraints that keep the channel whole, its back bonds free of anions, the anions apart and the film unpolarised. Then r²SCAN relaxed it for up to about eight steps at one k-point, with the channel's inner planes held, and lined up the two sides by the potentials at their atoms. The insulator's edges are medians over 6 cells of the glass alone, which PET-MAD quenched and r²SCAN relaxed. They are from PBE0 with 1/ε∞ of exact exchange, in one snapshot of PET-MAD's zero-point and 300 K vibrations. The channel's edges are HSE06's at r²SCAN's lattice, with the valence edge raised as spin–orbit coupling raises r²SCAN's. The code is our DFT code, but for the channel's lattice and spin–orbit shift and the glass's ε∞, which are VASP's.", "check_against_measurements": {"summary": "This method failed its check, against internal photoemission from one group on 12 channels and photoemission from seven groups on silicon. Between channels, a change in the insulator's conduction edge over the channel's valence edge was 0.68 eV off (root mean square), where 0.5 was allowed and predicting no change gives 0.70. A change of insulator was 0.69 eV off for electrons, against 0.64, and 0.87 for holes, against 0.92. Without silica, both were about twice as far off as predicting no change. Against internal photoemission, the conduction edges of insulators other than silica lay 0.5 eV too low on silicon, on average, and 0.5 eV too high on germanium. Barriers for holes were 0.7 eV too high on average, and Al₂O₃'s and HfO₂'s on silicon 0.9 to 2.3 eV too high. Nine of the alloy channels weren't compared, SiGe among them. The channel's gap, which the barrier for electrons subtracts, is unchecked, as are the density, the permittivity and the bonds.", "properties": {}}, "caveats": ["The potential feels no long-range field, and it sets where the ions near the interface end up, and so the interface's dipole. Melting eight pairs again in r²SCAN moved their mean barriers by up to 0.7 eV, and the standard errors leave that out.", "A stack has a gap if r²SCAN gives it over 0.3 eV at its one k-point. The others are averaged in, and the mean is unsound if they are the majority.", "By our own rule, a cell is partly crystallised if its cations' strongest Bragg peak is over half a perfect crystal's. Glassy ones have 0.15 to 0.4 of it, and some lie between.", "The hybrid's gaps of these glasses can miss those of real films by about 2 eV either way. Silica's is 9.9 eV against a measured 8.9 (Afanas'ev and Stesmans, 2000)."], "this_stack": {"electron_barrier_ev": null, "hole_barrier_ev": null, "r2scan_gap_at_one_k_point_ev": 0.076}, "mean_of_all_stacks": {"electron_barrier_ev": null, "hole_barrier_ev": null, "percent_with_a_gap": 40.0}, "partly_crystallised": false, "strongest_bragg_peak_of_the_cations": 0.287, "mean_atom_of_the_channel_faces": {"bonds_to_insulator_anions": 2.125, "bonds_to_insulator_cations": 0.0, "bonds_along_the_face": 0.0, "share_with_under_four_bonds": 0.0}, "largest_force_left_ev_angstrom": 0.104, "quench_ps": 13.8, "structure_from_learned_potential": {"lattice_angstrom": [[10.88, 0.0, 0.0], [0.0, 10.88, 0.0], [0.0, 0.0, 36.347]], "sites_fractional": [["Si", 0.0264, 0.0247, 0.3705], ["Si", 0.231, 0.226, 0.3824], ["Si", 0.985, 0.4813, 0.3754], ["Si", 0.2731, 0.7762, 0.3752], ["Si", 0.4787, 0.9846, 0.375], ["Si", 0.7837, 0.2715, 0.3735], ["Si", 0.5148, 0.5143, 0.3747], ["Si", 0.718, 0.7228, 0.3743], ["Si", 0.1273, 0.3718, 0.337], ["Si", 0.3706, 0.1279, 0.3373], ["Si", 0.1295, 0.8752, 0.3363], ["Si", 0.3738, 0.6255, 0.3383], ["Si", 0.627, 0.3723, 0.3387], ["Si", 0.8812, 0.1291, 0.3348], ["Si", 0.6218, 0.8752, 0.338], ["Si", 0.8729, 0.624, 0.3388], ["Si", 0.0033, 0.2544, 0.2979], ["Si", 0.2518, 0.0015, 0.2988], ["Si", 0.9986, 0.7491, 0.3007], ["Si", 0.2494, 0.5002, 0.3004], ["Si", 0.5003, 0.2498, 0.3006], ["Si", 0.7497, 0.9996, 0.3004], ["Si", 0.4986, 0.7502, 0.2997], ["Si", 0.75, 0.499, 0.3], ["Si", 0.125, 0.125, 0.2619], ["Si", 0.375, 0.375, 0.2619], ["Si", 0.125, 0.625, 0.2619], ["Si", 0.375, 0.875, 0.2619], ["Si", 0.625, 0.125, 0.2619], ["Si", 0.875, 0.375, 0.2619], ["Si", 0.625, 0.625, 0.2619], ["Si", 0.875, 0.875, 0.2619], ["Si", 0.0, 0.0, 0.2245], ["Si", 0.25, 0.25, 0.2245], ["Si", 0.0, 0.5, 0.2245], ["Si", 0.25, 0.75, 0.2245], ["Si", 0.5, 0.0, 0.2245], ["Si", 0.75, 0.25, 0.2245], ["Si", 0.5, 0.5, 0.2245], ["Si", 0.75, 0.75, 0.2245], ["Si", 0.125, 0.375, 0.1871], ["Si", 0.375, 0.125, 0.1871], ["Si", 0.125, 0.875, 0.1871], ["Si", 0.375, 0.625, 0.1871], ["Si", 0.625, 0.375, 0.1871], ["Si", 0.875, 0.125, 0.1871], ["Si", 0.625, 0.875, 0.1871], ["Si", 0.875, 0.625, 0.1871], ["Si", 0.0, 0.25, 0.1497], ["Si", 0.25, 0.0, 0.1497], ["Si", 0.0, 0.75, 0.1497], ["Si", 0.25, 0.5, 0.1497], ["Si", 0.5, 0.25, 0.1497], ["Si", 0.75, 0.0, 0.1497], ["Si", 0.5, 0.75, 0.1497], ["Si", 0.75, 0.5, 0.1497], ["Si", 0.125, 0.125, 0.1122], ["Si", 0.375, 0.375, 0.1122], ["Si", 0.125, 0.625, 0.1122], ["Si", 0.375, 0.875, 0.1122], ["Si", 0.625, 0.125, 0.1122], ["Si", 0.875, 0.375, 0.1122], ["Si", 0.625, 0.625, 0.1122], ["Si", 0.875, 0.875, 0.1122], ["Si", 0.0026, 0.9922, 0.0756], ["Si", 0.2504, 0.2539, 0.0739], ["Si", 0.9983, 0.4991, 0.0747], ["Si", 0.2539, 0.7462, 0.0733], ["Si", 0.493, 0.004, 0.0741], ["Si", 0.7541, 0.2486, 0.075], ["Si", 0.5016, 0.4953, 0.0746], ["Si", 0.7505, 0.7553, 0.0744], ["Si", 0.1139, 0.3678, 0.0366], ["Si", 0.3784, 0.1376, 0.0344], ["Si", 0.1279, 0.8739, 0.036], ["Si", 0.3681, 0.605, 0.0361], ["Si", 0.6392, 0.3829, 0.0373], ["Si", 0.8762, 0.1149, 0.0411], ["Si", 0.6115, 0.8701, 0.0378], ["Si", 0.8826, 0.635, 0.038], ["Si", 0.0046, 0.217, 0.0011], ["Si", 0.2236, 0.0302, 0.0017], ["Si", 0.0283, 0.7255, 0.9975], ["Si", 0.2195, 0.5028, 0.9966], ["Si", 0.5433, 0.2401, 0.9996], ["Si", 0.6538, 0.9952, 0.988], ["Si", 0.5147, 0.7103, 0.0023], ["Si", 0.7446, 0.5323, 0.0006], ["O", 0.3881, 0.3624, 0.8965], ["O", 0.3775, 0.8777, 0.3856], ["O", 0.5209, 0.2417, 0.7747], ["O", 0.7725, 0.9416, 0.9654], ["O", 0.1207, 0.6516, 0.5023], ["O", 0.1155, 0.1248, 0.9869], ["O", 0.8679, 0.9591, 0.8937], ["O", 0.9695, 0.9041, 0.7458], ["O", 0.0177, 0.5244, 0.6574], ["O", 0.0418, 0.4103, 0.7271], ["O", 0.1175, 0.5993, 0.7969], ["O", 0.9537, 0.9629, 0.4049], ["Ti", 0.2543, 0.7353, 0.7148], ["O", 0.6311, 0.1749, 0.5747], ["O", 0.6172, 0.6181, 0.3866], ["O", 0.5239, 0.2913, 0.9573], ["O", 0.354, 0.2155, 0.5652], ["Nb", 0.3309, 0.2842, 0.6657], ["O", 0.1254, 0.617, 0.986], ["O", 0.2408, 0.464, 0.5466], ["Nb", 0.5503, 0.759, 0.7585], ["O", 0.2159, 0.7321, 0.4151], ["O", 0.3115, 0.59, 0.7418], ["O", 0.3986, 0.0418, 0.7488], ["O", 0.8245, 0.1368, 0.7492], ["O", 0.7296, 0.7314, 0.9111], ["O", 0.8501, 0.5747, 0.816], ["Nb", 0.2426, 0.7295, 0.8703], ["Nb", 0.1203, 0.6414, 0.4489], ["Nb", 0.8372, 0.8386, 0.9297], ["O", 0.6023, 0.1687, 0.4794], ["Ti", 0.3033, 0.3149, 0.5295], ["Ti", 0.3227, 0.3868, 0.4373], ["O", 0.2088, 0.0783, 0.8054], ["O", 0.6989, 0.0835, 0.8103], ["Nb", 0.7608, 0.1554, 0.4623], ["O", 0.4511, 0.4516, 0.4107], ["O", 0.6006, 0.5925, 0.7674], ["O", 0.1201, 0.9984, 0.875], ["O", 0.5799, 0.515, 0.9065], ["O", 0.1007, 0.6509, 0.5907], ["Ti", 0.1134, 0.5648, 0.545], ["O", 0.7961, 0.9565, 0.7032], ["O", 0.4509, 0.7733, 0.7192], ["O", 0.3456, 0.204, 0.4141], ["O", 0.1265, 0.1201, 0.3885], ["O", 0.4502, 0.7565, 0.9645], ["O", 0.6589, 0.1413, 0.9963], ["Nb", 0.2173, 0.41, 0.9062], ["O", 0.5412, 0.986, 0.9588], ["O", 0.9858, 0.4586, 0.5364], ["O", 0.3656, 0.2876, 0.4791], ["Nb", 0.7939, 0.119, 0.6904], ["O", 0.1931, 0.352, 0.4065], ["O", 0.912, 0.9492, 0.8127], ["Ti", 0.9796, 0.2966, 0.5255], ["Nb", 0.0924, 0.6674, 0.6421], ["O", 0.9895, 0.7651, 0.4539], ["O", 0.8758, 0.2549, 0.4847], ["O", 0.9857, 0.7988, 0.6546], ["O", 0.2612, 0.8121, 0.9121], ["O", 0.6317, 0.6248, 0.9891], ["O", 0.8766, 0.2853, 0.7005], ["Ti", 0.8777, 0.8697, 0.4378], ["O", 0.3959, 0.6474, 0.8623], ["Nb", 0.9677, 0.0292, 0.8557], ["O", 0.1317, 0.4221, 0.8511], ["Nb", 0.011, 0.9184, 0.6941], ["O", 0.0363, 0.1941, 0.7739], ["O", 0.9809, 0.0761, 0.679], ["O", 0.3636, 0.0155, 0.4763], ["O", 0.2248, 0.3642, 0.7813], ["O", 0.2815, 0.8773, 0.8391], ["O", 0.3965, 0.3356, 0.7113], ["O", 0.1374, 0.2572, 0.5203], ["Nb", 0.2849, 0.0634, 0.8608], ["O", 0.9141, 0.3213, 0.6298], ["O", 0.2598, 0.4312, 0.9592], ["O", 0.6273, 0.3726, 0.8283], ["Nb", 0.4735, 0.1824, 0.7285], ["O", 0.2074, 0.5734, 0.9012], ["Nb", 0.8275, 0.9721, 0.767], ["Nb", 0.9245, 0.3071, 0.7548], ["O", 0.776, 0.3952, 0.768], ["O", 0.9898, 0.3922, 0.8009], ["O", 0.6968, 0.859, 0.7621], ["O", 0.0701, 0.6997, 0.8578], ["O", 0.1592, 0.3038, 0.6623], ["O", 0.9215, 0.5012, 0.886], ["O", 0.7502, 0.2026, 0.4129], ["Nb", 0.1298, 0.2754, 0.8143], ["O", 0.8804, 0.3784, 0.3864], ["O", 0.6685, 0.3813, 0.602], ["O", 0.749, 0.3204, 0.9109], ["O", 0.887, 0.2246, 0.5613], ["O", 0.1071, 0.659, 0.7208], ["O", 0.4227, 0.3416, 0.6263], ["Nb", 0.0023, 0.5446, 0.8412], ["O", 0.3784, 0.1319, 0.678], ["O", 0.6372, 0.6433, 0.8385], ["O", 0.3718, 0.0455, 0.9031], ["O", 0.923, 0.2764, 0.9686], ["Nb", 0.561, 0.6679, 0.8817], ["Nb", 0.6975, 0.5017, 0.8023], ["Nb", 0.889, 0.3897, 0.928], ["O", 0.4787, 0.3878, 0.54], ["O", 0.5738, 0.2041, 0.8762], ["Nb", 0.5767, 0.1833, 0.8232], ["O", 0.8204, 0.5023, 0.9624], ["O", 0.6227, 0.1578, 0.7058], ["O", 0.0648, 0.3409, 0.9176], ["Nb", 0.7772, 0.2516, 0.6012], ["O", 0.2295, 0.2257, 0.8603], ["O", 0.2881, 0.9619, 0.9677], ["Nb", 0.1629, 0.522, 0.7556], ["Ti", 0.0019, 0.3619, 0.6696], ["O", 0.7554, 0.1332, 0.6402], ["O", 0.5287, 0.0413, 0.4139], ["O", 0.7655, 0.7821, 0.413], ["Nb", 0.4421, 0.1284, 0.4543], ["O", 0.2371, 0.8371, 0.76], ["O", 0.4345, 0.0768, 0.8277], ["O", 0.8073, 0.9929, 0.4676], ["O", 0.9752, 0.1905, 0.8476], ["O", 0.5122, 0.8313, 0.8955], ["Nb", 0.3164, 0.9482, 0.7872], ["Nb", 0.5548, 0.3389, 0.9085], ["Nb", 0.4124, 0.8998, 0.9351], ["O", 0.967, 0.7695, 0.9574], ["O", 0.2444, 0.5168, 0.4569], ["Nb", 0.5117, 0.298, 0.5802], ["O", 0.0278, 0.5456, 0.4149], ["O", 0.4618, 0.8341, 0.7944], ["O", 0.2467, 0.6852, 0.6622], ["O", 0.1748, 0.8946, 0.6957]]}, "structure_after_r2scan": {"lattice_angstrom": [[10.88, 0.0, 0.0], [0.0, 10.88, 0.0], [0.0, 0.0, 36.347]], "sites_fractional": [["Si", 0.0324, 0.0287, 0.3708], ["Si", 0.2356, 0.2311, 0.3796], ["Si", 0.9854, 0.4806, 0.3743], ["Si", 0.2763, 0.7761, 0.3739], ["Si", 0.4806, 0.9824, 0.3742], ["Si", 0.7866, 0.2723, 0.3723], ["Si", 0.5188, 0.5181, 0.3741], ["Si", 0.7213, 0.7239, 0.3733], ["Si", 0.1279, 0.3711, 0.3367], ["Si", 0.3739, 0.1281, 0.3379], ["Si", 0.1308, 0.8766, 0.3365], ["Si", 0.3753, 0.6246, 0.3376], ["Si", 0.6282, 0.3729, 0.3388], ["Si", 0.8837, 0.1283, 0.3348], ["Si", 0.6242, 0.8753, 0.3377], ["Si", 0.8748, 0.6246, 0.3384], ["Si", 0.0035, 0.2549, 0.2975], ["Si", 0.2536, 0.0028, 0.2989], ["Si", 1.0, 0.7504, 0.3004], ["Si", 0.2489, 0.4998, 0.2999], ["Si", 0.5012, 0.25, 0.3004], ["Si", 0.7511, 0.0002, 0.3001], ["Si", 0.4994, 0.7509, 0.2994], ["Si", 0.7509, 0.4995, 0.2998], ["Si", 0.125, 0.125, 0.2619], ["Si", 0.375, 0.375, 0.2619], ["Si", 0.125, 0.625, 0.2619], ["Si", 0.375, 0.875, 0.2619], ["Si", 0.625, 0.125, 0.2619], ["Si", 0.875, 0.375, 0.2619], ["Si", 0.625, 0.625, 0.2619], ["Si", 0.875, 0.875, 0.2619], ["Si", 0.0, 0.0, 0.2245], ["Si", 0.25, 0.25, 0.2245], ["Si", 0.0, 0.5, 0.2245], ["Si", 0.25, 0.75, 0.2245], ["Si", 0.5, 0.0, 0.2245], ["Si", 0.75, 0.25, 0.2245], ["Si", 0.5, 0.5, 0.2245], ["Si", 0.75, 0.75, 0.2245], ["Si", 0.125, 0.375, 0.1871], ["Si", 0.375, 0.125, 0.1871], ["Si", 0.125, 0.875, 0.1871], ["Si", 0.375, 0.625, 0.1871], ["Si", 0.625, 0.375, 0.1871], ["Si", 0.875, 0.125, 0.1871], ["Si", 0.625, 0.875, 0.1871], ["Si", 0.875, 0.625, 0.1871], ["Si", 0.0, 0.25, 0.1497], ["Si", 0.25, 0.0, 0.1497], ["Si", 0.0, 0.75, 0.1497], ["Si", 0.25, 0.5, 0.1497], ["Si", 0.5, 0.25, 0.1497], ["Si", 0.75, 0.0, 0.1497], ["Si", 0.5, 0.75, 0.1497], ["Si", 0.75, 0.5, 0.1497], ["Si", 0.125, 0.125, 0.1122], ["Si", 0.375, 0.375, 0.1122], ["Si", 0.125, 0.625, 0.1122], ["Si", 0.375, 0.875, 0.1122], ["Si", 0.625, 0.125, 0.1122], ["Si", 0.875, 0.375, 0.1122], ["Si", 0.625, 0.625, 0.1122], ["Si", 0.875, 0.875, 0.1122], ["Si", 0.9986, 0.9966, 0.0749], ["Si", 0.2493, 0.2543, 0.0739], ["Si", 0.9992, 0.4985, 0.075], ["Si", 0.2529, 0.7476, 0.0738], ["Si", 0.4926, 0.0039, 0.0742], ["Si", 0.7571, 0.244, 0.0742], ["Si", 0.5019, 0.4959, 0.0752], ["Si", 0.7491, 0.7552, 0.0752], ["Si", 0.1112, 0.3657, 0.036], ["Si", 0.377, 0.1373, 0.0343], ["Si", 0.1273, 0.8759, 0.0368], ["Si", 0.3677, 0.6067, 0.0372], ["Si", 0.6381, 0.381, 0.0381], ["Si", 0.8587, 0.0971, 0.0364], ["Si", 0.6082, 0.8656, 0.0387], ["Si", 0.8808, 0.6347, 0.0392], ["Si", 0.0001, 0.2112, 0.0026], ["Si", 0.2234, 0.0297, 0.0015], ["Si", 0.0272, 0.7267, 0.9999], ["Si", 0.2194, 0.5067, 0.9993], ["Si", 0.5381, 0.2434, 0.9998], ["Si", 0.678, 0.0022, 0.9951], ["Si", 0.5139, 0.7092, 0.0028], ["Si", 0.7427, 0.5315, 0.0024], ["O", 0.3848, 0.3641, 0.8967], ["O", 0.3792, 0.8771, 0.3859], ["O", 0.5276, 0.2439, 0.7709], ["O", 0.7721, 0.9356, 0.965], ["O", 0.1368, 0.6667, 0.5018], ["O", 0.1136, 0.1226, 0.987], ["O", 0.8813, 0.9618, 0.8963], ["O", 0.9562, 0.9236, 0.7429], ["O", 0.9973, 0.5452, 0.6602], ["O", 0.0598, 0.41, 0.7264], ["O", 0.1629, 0.5955, 0.8058], ["O", 0.964, 0.9645, 0.406], ["Ti", 0.2408, 0.7294, 0.7176], ["O", 0.6503, 0.1948, 0.5702], ["O", 0.621, 0.6208, 0.387], ["O", 0.5158, 0.2996, 0.9577], ["O", 0.3719, 0.2288, 0.5626], ["Nb", 0.3419, 0.3056, 0.6629], ["O", 0.1251, 0.6194, 0.9881], ["O", 0.2537, 0.4734, 0.5441], ["Nb", 0.5633, 0.7753, 0.7552], ["O", 0.2199, 0.7289, 0.4141], ["O", 0.3102, 0.5827, 0.7402], ["O", 0.402, 0.0474, 0.7454], ["O", 0.8276, 0.1463, 0.7444], ["O", 0.7375, 0.7276, 0.9102], ["O", 0.8654, 0.5755, 0.8181], ["Nb", 0.2484, 0.7352, 0.8679], ["Nb", 0.1241, 0.641, 0.4474], ["Nb", 0.8421, 0.8369, 0.9305], ["O", 0.6094, 0.1718, 0.478], ["Ti", 0.3111, 0.325, 0.5262], ["Ti", 0.3266, 0.39, 0.436], ["O", 0.2136, 0.0796, 0.8024], ["O", 0.7132, 0.102, 0.8091], ["Nb", 0.7667, 0.1549, 0.4605], ["O", 0.455, 0.4591, 0.4109], ["O", 0.625, 0.6129, 0.7656], ["O", 0.1351, 0.9972, 0.874], ["O", 0.5763, 0.5193, 0.9067], ["O", 0.1029, 0.6474, 0.5888], ["Ti", 0.1232, 0.5724, 0.5414], ["O", 0.8068, 0.9635, 0.6871], ["O", 0.4576, 0.7751, 0.7183], ["O", 0.3468, 0.2081, 0.4148], ["O", 0.1306, 0.1253, 0.3886], ["O", 0.4481, 0.7514, 0.9643], ["O", 0.6538, 0.1504, 0.9927], ["Nb", 0.22, 0.4181, 0.9093], ["O", 0.5491, 0.977, 0.9657], ["O", 0.9966, 0.4689, 0.5286], ["O", 0.3781, 0.2951, 0.4789], ["Nb", 0.7995, 0.1281, 0.6862], ["O", 0.2023, 0.3599, 0.4041], ["O", 0.9172, 0.954, 0.815], ["Ti", 0.9926, 0.3059, 0.5198], ["Nb", 0.083, 0.6743, 0.6393], ["O", 0.9903, 0.7596, 0.4546], ["O", 0.8855, 0.2554, 0.4815], ["O", 0.9916, 0.8143, 0.6506], ["O", 0.2731, 0.8141, 0.9091], ["O", 0.631, 0.6234, 0.9894], ["O", 0.8839, 0.3014, 0.6978], ["Ti", 0.8835, 0.8694, 0.4374], ["O", 0.4037, 0.6539, 0.8626], ["Nb", 0.9793, 0.0295, 0.8582], ["O", 0.1311, 0.409, 0.8524], ["Nb", 0.0075, 0.9331, 0.692], ["O", 0.0262, 0.1975, 0.7768], ["O", 0.995, 0.0964, 0.6806], ["O", 0.3667, 0.0233, 0.4766], ["O", 0.2423, 0.3531, 0.7824], ["O", 0.2959, 0.8835, 0.837], ["O", 0.4134, 0.3481, 0.7083], ["O", 0.1508, 0.2618, 0.5176], ["Nb", 0.3032, 0.0601, 0.8607], ["O", 0.9312, 0.3369, 0.6266], ["O", 0.2662, 0.4485, 0.96], ["O", 0.6351, 0.3833, 0.8226], ["Nb", 0.4776, 0.1874, 0.7243], ["O", 0.2006, 0.5774, 0.8968], ["Nb", 0.8309, 0.9957, 0.7713], ["Nb", 0.9326, 0.3181, 0.7519], ["O", 0.794, 0.41, 0.7664], ["O", 0.0168, 0.4131, 0.7956], ["O", 0.7028, 0.8916, 0.7574], ["O", 0.0666, 0.7112, 0.8579], ["O", 0.1732, 0.3394, 0.659], ["O", 0.9312, 0.4998, 0.8877], ["O", 0.7509, 0.1996, 0.4112], ["Nb", 0.1378, 0.2746, 0.8142], ["O", 0.8824, 0.3778, 0.3869], ["O", 0.6846, 0.4016, 0.5982], ["O", 0.7448, 0.3267, 0.9124], ["O", 0.9063, 0.243, 0.5579], ["O", 0.1, 0.6591, 0.7318], ["O", 0.4416, 0.3545, 0.6243], ["Nb", 0.0168, 0.5483, 0.8446], ["O", 0.375, 0.1483, 0.6751], ["O", 0.6458, 0.6477, 0.8386], ["O", 0.3886, 0.0484, 0.903], ["O", 0.9219, 0.2699, 0.968], ["Nb", 0.5686, 0.6756, 0.8822], ["Nb", 0.7106, 0.5179, 0.8016], ["Nb", 0.8893, 0.3882, 0.9302], ["O", 0.4954, 0.4078, 0.5379], ["O", 0.5723, 0.2237, 0.8722], ["Nb", 0.5822, 0.1971, 0.82], ["O", 0.8223, 0.5001, 0.9643], ["O", 0.6257, 0.1567, 0.7021], ["O", 0.0717, 0.3455, 0.9209], ["Nb", 0.7917, 0.273, 0.5966], ["O", 0.2417, 0.2182, 0.8578], ["O", 0.2893, 0.966, 0.9663], ["Nb", 0.1683, 0.5189, 0.7612], ["Ti", 0.008, 0.3783, 0.6677], ["O", 0.7661, 0.1609, 0.6367], ["O", 0.5292, 0.0405, 0.4133], ["O", 0.7716, 0.786, 0.4115], ["Nb", 0.4474, 0.1311, 0.453], ["O", 0.2436, 0.8376, 0.7605], ["O", 0.4449, 0.0825, 0.8246], ["O", 0.8108, 0.9924, 0.4673], ["O", 0.983, 0.1905, 0.8501], ["O", 0.5242, 0.8357, 0.897], ["Nb", 0.323, 0.9568, 0.7848], ["Nb", 0.5527, 0.3462, 0.9094], ["Nb", 0.4267, 0.9053, 0.9391], ["O", 0.969, 0.769, 0.9592], ["O", 0.2388, 0.511, 0.4587], ["Nb", 0.5243, 0.3133, 0.5763], ["O", 0.0314, 0.5462, 0.4135], ["O", 0.4746, 0.8426, 0.7917], ["O", 0.2275, 0.6808, 0.6652], ["O", 0.1668, 0.8898, 0.6978]]}, "definitions": "The barrier for holes is the channel's valence edge less the insulator's, and that for electrons is the insulator's conduction edge less the channel's. By our own rule, the glass's valence edge passes over one filled level for every 20 anions, which in oxides usually puts it 0.2 to 0.7 eV under the highest, and with nitrogen can put it further. Its conduction edge passes over up to as many empty levels that are spread over fewer than ten atoms.", "notes_on_the_results": {"why_null": "Most of this design's stacks have no gap, so charge can cross their interfaces and pin the line-up. The mean barriers are left null, as are those of each stack with no gap."}, "run_times": ["r²SCAN and HSE06 on the channel's crystal in our DFT code (8 atoms): 26 s on 16 vCPUs (Intel Xeon).", "melt, quench and vibrations of the glass with PET-MAD, 6 runs (102 atoms): 1,759 to 2,333 s each on 4 vCPUs (AMD EPYC).", "r²SCAN relaxation of the glass in our DFT code, 6 runs (102 atoms): 398 to 823 s each on 16 vCPUs (AMD EPYC).", "levels of the glass in our DFT code, once with HSE06 and twice with dielectric-dependent PBE0, 6 runs (102 atoms): 441 to 710 s each on 16 vCPUs (AMD EPYC).", "melt and quench of the insulator on the channel with PET-MAD, 10 runs (223 atoms): 763 to 1,751 s each on 16 vCPUs (AMD EPYC, Intel Xeon).", "r²SCAN relaxation of the stack in our DFT code, 10 runs (223 atoms): 182 to 575 s each on 16 vCPUs (AMD EPYC, Intel Xeon)."]}